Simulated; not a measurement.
{"formula": "Rb2SrNpO4", "space_group": "P2/m", "property": "refractive index and optical absorption", "method": {"name": "r²SCAN by independent particles, moved to HSE06's gap, without excitons, local fields, phonons or spin–orbit coupling", "program": "dft", "known_error": "We have no test on magnets, and in our tests on 54 other crystals with direct gaps over 1.2 eV, it missed the refractive index measured below the gap by 3% on average."}, "notes": ["Spin–orbit coupling, which is left out, splits a partly filled f shell, and may change the gap and this spectrum markedly.", "The onsets share the error of HSE06's gap. We have no test on such magnets, and in our tests on four magnetic dioxides of actinides HSE06 missed the measured gap by 0.3 eV on average.", "Coordinates of k are in the reciprocal axes of the conventional cell.", "The remaining notes are on the crystal's structure and ground state.", "A partly filled 5f shell has several states in r²SCAN, and a calculation can end in one that is up to 0.1 eV per atom above the lowest, with another gap and another ranking of the magnetic orders.", "The ground state's moments on neptunium are the spins alone, without the orbital moments that spin–orbit coupling brings. The real moments on neptunium, and their order, may be quite different, or they may vanish.", "r²SCAN puts the filled 5f levels of neptunium too high and the empty ones too low, so the real gap may be much wider than r²SCAN's, as it was by 1.5 to 2 eV in our tests of three dioxides.", "With spin–orbit coupling a gap in r²SCAN is usually too narrow, so it needn't be nearer the real one than the gap without.", "r²SCAN can choose the wrong magnetic order, or give one to a crystal that really has none."], "caution": "Some of these results are doubtful; see the notes after them.", "values": {"refractive_index_at_long_wavelengths": 1.84, "electronic_permittivity": 3.39, "refractive_index_at_589_nm": 1.89, "refractive_index_at_589_nm_by_polarisation": {"at 39° from c": 1.8, "at 21° from a": 1.91, "along b": 1.94}, "birefringence_at_long_wavelengths": 0.106, "birefringence_at_589_nm": 0.139, "abbe_number": 22, "onset_of_direct_absorption_at_1_per_μm_eV": 3.37, "onset_above_band_gap_eV": 0.27, "onset_of_direct_absorption_at_10_per_μm_eV": 3.44, "direct_absorption_at_589_nm_per_μm": 0, "efficiency_of_an_ideal_solar_cell_0.5_μm_thick_by_direct_absorption_percent": 2.2}, "structure": {"cell": {"a": 6.329, "b": 3.637, "c": 6.836, "beta": 108.2}, "sites": [["Rb", "1a", 0, 0, 0], ["Rb", "1e", 0.5, 0.5, 0], ["Sr", "1f", 0, 0.5, 0.5], ["Np", "1g", 0.5, 0, 0.5], ["O", "2m", 0.2657, 0, 0.6775], ["O", "2n", 0.2938, 0.5, 0.3184]], "relaxed_in": "r²SCAN", "starting_structure": "a calculated one from the Alexandria database"}, "ground_state": {"method": "r²SCAN", "program": "dft", "energy_above_hull_meV_per_atom": 4, "magnetic_order": "ferromagnetic", "kind_of_order_is_decided_in_this_method": false}, "notes_on_the_results": {"notes": ["Every transition is moved up by 1.84 eV, which makes the least direct gap 3.10 eV, as in HSE06. That is also its band gap.", "The transition across r²SCAN's least direct gap, at a point near k = (0.24, 0.5, −0.5), is forbidden or nearly so: its Kane energy 2|p|²/m is under 0.01 eV. No transition at that point up to 3.0 eV higher has a mean Kane energy of 1 eV.", "The polarisations' onsets lie close together: their spread, from where one reaches 1 per μm to where all do, is 0.05 eV.", "Up to 10 eV, the mean ε₂, smoothed by 0.1 eV, has peaks of 1.2 at 3.5 eV and 3.6 at 7.8 eV.", "Sunlight (AM1.5G) offers 1.3 mA/cm² above the band gap of 3.10 eV, of which a film 500 nm thick on a mirror, with no reflection at its front, absorbs 0.8. With only the radiative loss of a perfect absorber with that gap, a film's efficiency would be 2.2%. That is as uncertain as the absorption near the edge.", "The shift exceeds the gap that it corrects, so the strength of the absorption near the edge is uncertain. Where that absorption is strong, the index is uncertain too, even at long wavelengths. In a magnet one shift for all transitions is crude, and those within an ion's own shell, which colour many such crystals, are missing. With Np, spin–orbit coupling could lower the edge by anything from almost nothing to about 1.2 eV, and no value from this spectrum is corrected for that. If p, d or f levels of Np form a band edge, spin–orbit coupling mixes them, which can brighten a weak or forbidden transition, though not one that parity forbids. r²SCAN misplaces the f levels of Np, so the transitions from or to them are unreliable.", "The remaining notes are on the crystal's structure and ground state.", "The magnetic order is undecided, since the lowest states are too close to rank with confidence."]}, "run_times": {"this_property": ["HSE06 single point with band energies, 2 runs (8 atoms, 50 k-points, bands at 8 k-points, spin-polarised): 2.2 to 3.0 min each on 16 vCPUs (Intel Xeon).", "PBEsol+U single point, 2 runs (8 atoms, 16 k-points, spin-polarised): 6 to 56 s each on 4 vCPUs.", "PBEsol+U search for the lowest filling of the orbitals (8 atoms, 16 k-points, spin-polarised, light settings): 52 s on 4 vCPUs (AMD EPYC).", "r²SCAN single point with independent-particle optics, 2 runs (8 atoms, 288 k-points, spin-polarised): 55 s (1 k-point for the optics, 29 empty bands) and 2.6 min (47 empty bands, k·p interpolation between the k-points) on 16 vCPUs (Intel Xeon).", "Together these used 2.4 vCPU-hours."]}}